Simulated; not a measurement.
{"formula": "KAl3(SO4)2(OH)6", "space_group": "R-3m", "property": "the elastic constants, and the bulk, shear and Young's moduli, in a hybrid", "method": {"name": "small strains in a hybrid, starting from the crystal as relaxed in r²SCAN0", "program": "dft", "run_in": "r²SCAN0", "as_run": ["The DFT code strained the relaxed crystal in r²SCAN0. Its stresses are corrected for a coarse k-mesh by runs of r²SCAN."], "by_quantity": ["bulk modulus: r²SCAN0, Hill's mean"], "in_general": "The crystal is strained slightly along each independent direction, in the hybrid that relaxed it and its own magnetic order. Each cell's atoms are relaxed on a coarse k-mesh, and r²SCAN's change of stress on a fine one corrects for that, except in a magnetic or correlated insulator, or where a strain nearly closes r²SCAN's gap. The moduli are Hill's means at 0 K. The DFT code relaxes the crystal and each strained cell's atoms, and gives the stresses. Our own scripts combine them and fit the constants."}, "notes": ["The DFT code strained the relaxed crystal in r²SCAN0. Its stresses are corrected for a coarse k-mesh by runs of r²SCAN."], "structure": {"cell": {"a": 6.952, "c": 17.198}, "sites": [["K", "3a", 0, 0, 0], ["Al", "9d", 0.5, 0, 0.5], ["H", "18h", 0.1375, 0.8625, 0.5537], ["S", "6c", 0, 0, 0.3029], ["O", "6c", 0, 0, 0.3868], ["O", "18h", 0.1147, 0.8853, 0.7266], ["O", "18h", 0.1262, 0.8738, 0.1403]], "relaxed_in": "r²SCAN0", "starting_structure": "a measured one from the Crystallography Open Database"}, "values": {"bulk_modulus_in_GPa": 66, "shear_modulus_in_GPa": 54, "Young's_modulus_in_GPa": 127}, "notes_on_the_results": {"notes": ["Elastic constants in GPa (atoms relaxed under strains of about 1%, x along a and y in the plane of a and b): C₁₁ = 200, C₁₂ = 51.2, C₁₃ = 26.0, C₃₃ = 70.9, C₄₄ = 45.2, C₁₄ = 4.5.", "A polycrystal, by Hill's mean: bulk modulus 66.1 GPa, shear modulus 54.0 GPa, Young's modulus 127 GPa, Poisson's ratio 0.18.", "Held at the hybrid's lattice and not its own, and with its atoms relaxed, r²SCAN gives a bulk modulus of 70.3 GPa and a shear modulus of 55.1 GPa."]}, "run_times": {"this_calculation": ["r²SCAN relaxation in a fixed cell for the elastic constants, 5 runs (26 atoms, 108 k-points): from 11 s to 46 s (both of those: 6 steps) on 16 vCPUs, summing to 96 s.", "r²SCAN0 relaxation in a fixed cell for the elastic constants, 4 runs (26 atoms, 16 k-points): from 13 s (2 steps) to 15 s (4 steps) on 16 vCPUs, summing to 57 s.", "r²SCAN single point for the elastic constants, 4 runs (26 atoms, 16 k-points): 5 to 6 s each on 4 vCPUs (AMD EPYC), summing to 22 s.", "r²SCAN single point for the elastic constants, 4 runs (26 atoms, 108 k-points): 5 to 6 s each on 16 vCPUs (AMD EPYC), summing to 22 s.", "Together these used 48 vCPU-minutes."]}}